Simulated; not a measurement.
{"formula": "Li8Sb2S", "space_group": "Immm", "property": "effective masses", "method": {"name": "r²SCAN without spin–orbit coupling or phonons, as the bare bands' conductivity masses, averaged over each edge's carriers at 300 K", "program": "The DFT code and BoltzTraP2 26.3.1", "known_error": "In our tests against HSE06 with spin–orbit coupling, r²SCAN's mean masses were 8% off for the electrons of 12 semiconductors and 13% off for the holes of nine, which were mostly too light."}, "notes": ["A carrier's mass is the harmonic mean over directions.", "The distance to the next band is the least at one k-point, among the states within 0.1 eV of the edge.", "Spin–orbit coupling on its heavy atoms can change the masses markedly.", "Coordinates of k are in the reciprocal axes of the conventional cell."], "caution": "Some of these results are doubtful; see the notes after them.", "values": {"electron_mass_mₑ": 0.44, "electron_masses_by_direction_mₑ": {"along c": 0.28, "along a": 0.5, "along b": 0.79}, "electron_density_of_states_mass_mₑ": 0.47, "effective_density_of_conduction_states_at_300_K_per_cm3": 8.1e+18, "conduction_bottom_at": "zone-boundary point k = (0, 0, 1)", "distance_to_the_next_conduction_band_eV": 1.8, "hole_mass_mₑ": 0.51, "hole_masses_by_direction_mₑ": {"along a": 0.21, "along b": 0.94, "along c": 26}, "hole_density_of_states_mass_mₑ": 1.5, "effective_density_of_valence_states_at_300_K_per_cm3": 4.7e+19, "valence_top_at": "zone-boundary point k = (0, 0, 1)", "distance_to_the_next_valence_band_eV": 0.21}, "structure": {"cell": {"a": 4.619, "b": 5.983, "c": 14.077}, "sites": [["Li", "4g", 0, 0.2463, 0], ["Li", "4i", 0, 0, 0.2082], ["Li", "8l", 0, 0.2527, 0.3651], ["Sb", "4j", 0.5, 0, 0.3285], ["S", "2b", 0, 0.5, 0.5]], "relaxed_in": "r²SCAN", "starting_structure": "a calculated one from the Alexandria database"}, "ground_state": {"method": "r²SCAN", "program": "dft", "energy_above_hull_meV_per_atom": 51, "magnetic_order": "none"}, "notes_on_the_results": {"notes": ["With spin–orbit coupling the valence top is at Γ, so the holes' masses may differ from these.", "The remaining notes are on the crystal's structure and ground state.", "Learned potentials relaxed some other structures of this formula and put them higher, and DFT didn't calculate them, so one may still be lower.", "Without spin–orbit coupling, a narrow gap in r²SCAN of a compound of Sb, Te, Hg or Tl can be too wide as well as too narrow."]}, "run_times": {"this_property": ["r²SCAN single point with band energies (11 atoms, 48 k-points, bands at 50 k-points): 9 s on 4 vCPUs (Intel Xeon).", "r²SCAN single point with band energies, 5 runs (11 atoms, 48 k-points): from 4 s (bands at 320 k-points) to 12 s (bands at 254 k-points) on 16 vCPUs, summing to 39 s.", "BoltzTraP2, band interpolation and Boltzmann transport (11 atoms, 3 bands, 713 irreducible k-points): 17 s on 4 vCPUs (AMD EPYC).", "Together these used 12 vCPU-minutes."]}}